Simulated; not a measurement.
{"formula": "RbScSnBr6", "space_group": "P312", "property": "Mössbauer parameters", "of": {"nucleus": "119Sn"}, "method": {"name": "r²SCAN+rVV10", "program": "dft", "known_error": "In our tests its isomer shifts missed 27 measured ones by 0.12 mm/s on average, and its splittings were typically a quarter off, and too large for tin(II)."}, "notes": ["The parameters are for atoms at rest. Velocities are for the γ ray of 23.87 keV. The splitting has the sign of eQVzz, for the excited level's tabulated quadrupole moment Q of −132 mb (Stone, IAEA, INDC(NDS)-0833, 2021).", "The isomer shift is against CaSnO₃ or SnO₂, from the density at the nucleus by a straight line that is fitted to the measured shifts of 27 sites. How well it ranks similar crystals hasn't been tested.", "Spin–orbit coupling is left out, which can move the gradients at and beside Sn. In our tests it moved some heavy elements' by next to nothing, and Bi's in Bi₂Se₃ by over half.", "The remaining notes are on the crystal's structure and ground state.", "The gap of a halide in r²SCAN+rVV10 is typically 25 to 35% too narrow, by our tests."], "values": {"sites": {"Sn": {"isomer_shift_mm_per_s": 4.2, "quadrupole_splitting_mm_per_s": -0.1, "Vzz_1e21_V_per_m2": 1.16, "asymmetry": 0, "Vzz_axis": "along c"}}}, "structure": {"cell": {"a": 7.357, "c": 7.018}, "sites": [["Rb", "1a", 0, 0, 0], ["Sc", "1d", "1/3", "2/3", 0.5], ["Sn", "1f", "2/3", "1/3", 0.5], ["Br", "6l", 0.0307, 0.387, 0.2768]], "relaxed_in": "r²SCAN+rVV10", "starting_structure": "a calculated one from the Alexandria database"}, "ground_state": {"method": "r²SCAN+rVV10", "program": "dft", "energy_above_hull_meV_per_atom": 43, "magnetic_order": "none"}, "notes_on_the_results": {"notes": ["By Löwdin's projections, Sn's valence shell holds 1.96 s and 1.43 p electrons, of which the p orbital along the axis of Vzz holds 0.46 electrons, and the two across it 0.48 each on average. These counts move charge from anions to cations, so they compare only between sites with like neighbours, and to about 0.03 electron. In our tests an imbalance of under 0.2 electron followed the gradient poorly. In a few test crystals an s electron was worth about +3.6 mm/s of shift, and a p electron −0.4."]}, "run_times": {"this_property": ["r²SCAN+rVV10 single point with electric field gradients (9 atoms, 150 k-points): 42 s on 4 vCPUs (Intel Xeon).", "r²SCAN+rVV10 single point (9 atoms, 150 k-points): 55 s on 4 vCPUs (Intel Xeon).", "Together these used 6.5 vCPU-minutes."]}}